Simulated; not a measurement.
{"material": "amorphous Zr₀.₉La₀.₁O₁.₁₉N₀.₅₁ on GaN", "family": "amorphous insulators on GaN and silicon carbide", "design": {"channel": "GaN", "host": "Zr", "guest": "La", "share": 0.1, "nitrogen": 0.3}, "what": "band alignment of amorphous Zr₀.₉La₀.₁O₁.₁₉N₀.₅₁ on GaN(0001)", "method": "The line-up is the mean of 10 stacks in r²SCAN, and the insulator's edges are the median of 6 vibrating cells in dielectric-dependent PBE0. All were quenched with the learned potential PET-MAD. The channel's edges are HSE06's, with spin–orbit coupling. The code is our DFT code, but for the channel's lattice and spin–orbit shift and the permittivity, which are VASP's. The interfaces are abrupt, with no interlayer. A stack has a gap if r²SCAN gives it over 0.3 eV at its one k-point. The others are averaged in, and the barriers are unsound if they are the majority. The optical permittivity is from r²SCAN in VASP.", "check_against_measurements": {"summary": "Barriers for holes were compared with 18 photoemission values from three groups, mostly of simple oxides on GaN. A change of insulator within one group's values was 0.63 eV off, against 1.03 eV for predicting no change, but among the metal oxides alone it was hardly better than predicting no change. Barriers for electrons failed the same check (1.6 eV off, no better than no change), and oxynitrides, the interface's own dipole and the other properties are unchecked.", "properties": {"barrier for holes": {"bar": "missed, with an error in a change of 0.63 eV, where 0.5 was allowed and predicting no change gives 1.03", "least_change_taken_as_resolved": "0.65 eV"}}, "failed": {"barrier for electrons": "an error in a change of 1.63 eV, against a bar of 0.50 and 1.60 for predicting no change"}}, "known_limit": "Against 12 measured cases on GaN and SiC, ten of this method's conduction edges were within about 0.8 eV, as often high as low. MgO's was about 3 eV too low, and that of an oxide of Al and Ti 1.5 eV too high. So a change in the barrier for electrons between insulators was no better than predicting none.", "caveats": ["By our own rule, a cell is partly crystallised if its cations' strongest Bragg peak is over half a perfect crystal's. Glassy ones have 0.15 to 0.4 of it, and some lie between.", "The hybrid's gaps of these glasses can miss those of real films by about 2 eV either way. Silica's is 9.9 eV against a measured 8.9 (Afanas'ev and Stesmans, 2000), and MgO's barriers on GaN are 2.3 eV for holes and 0.1 for electrons, against a measured 1.2 and 2.8 (Supardan and colleagues, 2019)."], "against_photoemission": "This very pair wasn't compared. In the check's ZrO₂ on GaN, the insulator's conduction edge over the channel's valence edge is 0.32 eV below one group's measured value, and the barrier for holes is 0.75 eV above one group's measured value. Nitrogen moves the valence edge, and this design may miss by another amount.", "percent_of_stacks_with_a_gap": 100.0, "channel_gap_ev": 3.154, "values": {"electron_barrier_ev": 0.792, "hole_barrier_ev": -0.196, "insulator_gap_ev": 3.75, "density_g_cm3": 5.491, "optical_permittivity": 5.517}, "standard_errors_of_sampling": {"electron_barrier_ev": 0.088, "hole_barrier_ev": 0.091, "insulator_gap_ev": 0.035, "density_g_cm3": 0.017, "optical_permittivity": 0.025}, "partly_crystallised_but_counted_with_the_rest": {"stacks": "0 of 10", "cells_of_the_glass": "0 of 6"}, "definitions": "The barrier for holes is the channel's valence edge less the insulator's, and that for electrons is the insulator's conduction edge less the channel's. By our own rule, the glass's valence edge passes over one filled level for every 20 anions, which in oxides usually puts it 0.2 to 0.7 eV under the highest, and with nitrogen can put it further. Its conduction edge passes over up to as many empty levels that are spread over fewer than ten atoms.", "run_times": ["r²SCAN and HSE06 on the channel's crystal in our DFT code (4 atoms): 11 s on 16 vCPUs (Intel Xeon).", "melt, quench and vibrations of the glass with PET-MAD, 6 runs (105 atoms): 1,025 to 2,297 s each on 4 vCPUs (AMD EPYC, Intel Xeon).", "r²SCAN relaxation of the glass in our DFT code, 6 runs (105 atoms): 281 to 711 s each on 16 vCPUs (AMD EPYC, Intel Xeon).", "levels of the glass in our DFT code, once with HSE06 and twice with dielectric-dependent PBE0, 6 runs (105 atoms): 314 to 568 s each on 16 vCPUs (AMD EPYC, Intel Xeon).", "melt and quench of the insulator on the channel with PET-MAD, 10 runs (284 atoms): 699 to 1,599 s each on 16 vCPUs (AMD EPYC, Intel Xeon).", "r²SCAN relaxation of the stack in our DFT code, 10 runs (374 atoms): 461 to 2,555 s each on 16 vCPUs (AMD EPYC, Intel Xeon)."]}